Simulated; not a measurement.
{"series": "on several surfaces: first Si₃H₈ binds at X–H and loses SiH₃ as SiH₄; and in this step NH₃ replaces the grafted group's SiH₃ with NH₂, releasing SiH₄", "what_changes": "the surface", "about": "These values are gathered from the members' own records, and the series may have further members that aren't given here. A pair of members is compared in the methods that have both. The methods disagree on it if two put it in opposite orders, each by more than any stated margin, and it's otherwise too close to tell if one is within that margin. Signs are counted likewise. A percentage is null where the mean size is within the margin. Agreement between methods doesn't show that they're right.", "quantities": [{"quantity": "the barrier from the lowest earlier minimum on the surface to the saddle, in eV", "methods_and_checks": ["Plane-wave PAW DFT on slabs in VASP 6.6.1, with no zero-point terms. A learned potential proposed the structures, r²SCAN+rVV10 converged them, and any other method is a single point on those. This sort of step missed our check against measurements. Against 4 measured apparent activation energies, of silanes with silica's OH and of water with Al–CH₃, with zero-point terms added, r²SCAN+rVV10 was off by 0.27 eV on average (31% of their mean size), and too low in 2. On the same structures the error was 0.26 eV (30%) in HSE06-D3(BJ), 0.28 eV (33%) in rev-vdW-DF2, 0.48 eV (56%) in RPBE. Of 5 differences over 0.3 eV between those cases, r²SCAN+rVV10 had the right sign in 3, and was off by 0.45 eV (55%) on average. One reference was measured in supercritical CO₂, and one is our slope through two measured rates. No barrier of a metal precursor, or on a nitride, was checked. As a rough test of energies, one molecule's ligand exchanges in r²SCAN+rVV10 released this share of a whole cycle's measured heat, which includes the film's condensation: 72% for Al₂O₃. These checks, and any counts of repeated searches, are from calculations in our DFT code, another code. On our DFT code's structures for 81 cases, VASP's barriers and energies differed from that code's by a mean 0.016 eV in r²SCAN+rVV10 (1.4% of their mean size), by 0.009 eV or less in HSE06-D3(BJ) and RPBE (under 1%), and by 0.031 eV in rev-vdW-DF2 (3%). In the 38 quickest of 64 cases that were repeated whole, r²SCAN+rVV10's values differed by a median 0.013 eV (1%). But three of those searches ended with another path or site, and had values up to fourfold, or 1.5 eV, apart. RPBE has no dispersion term, so can put a state that dispersion binds, as it does a large adsorbed molecule, far too high. The methods' agreement is therefore also counted without it. A value “on a cluster” is a hybrid's on the slab, corrected to the named method on a cluster that is cut from it, and so isn't independent of that hybrid's."], "members": [{"member": "α-cristobalite SiO₂(101) with 4.9 single silanols per nm²", "note": "Its own record lists a doubt.", "r²SCAN+rVV10": 1.64, "CCSD(T) on a cluster": 1.75, "HSE06-D3(BJ)": 1.58, "rev-vdW-DF2": 1.63, "RPBE": 1.71, "ωB97M-V on a cluster": 1.64}, {"member": "β-Si₃N₄(0001) with 6.0 NH₂ and 6.0 NH per nm²", "r²SCAN+rVV10": 1.18, "CCSD(T) on a cluster": 1.31, "HSE06-D3(BJ)": 1.14, "rev-vdW-DF2": 1.13, "RPBE": 1.26, "ωB97M-V on a cluster": 1.23}], "agreement": {"margin": 0.03, "all methods but CCSD(T) on a cluster and RPBE and ωB97M-V on a cluster": {"on_each_member's_sign": {"agree": 2, "disagree": 0}, "on_each_pair's_order": {"agree": 1, "disagree": 0}}, "all methods": {"on_each_member's_sign": {"agree": 2, "disagree": 0}, "on_each_pair's_order": {"agree": 1, "disagree": 0}}, "HSE06-D3(BJ) against r²SCAN+rVV10": {"on_each_member's_sign": {"agree": 2, "disagree": 0}, "on_each_pair's_order": {"agree": 1, "disagree": 0}, "mean_difference": -0.05, "mean_absolute_difference_as_percent_of_the_mean_size": 3.5, "mean_absolute_difference_in_changes_between_members_as_percent_of_their_mean_size": 4.3}, "rev-vdW-DF2 against r²SCAN+rVV10": {"on_each_member's_sign": {"agree": 2, "disagree": 0}, "on_each_pair's_order": {"agree": 1, "disagree": 0}, "mean_difference": -0.03, "mean_absolute_difference_as_percent_of_the_mean_size": 2.1, "mean_absolute_difference_in_changes_between_members_as_percent_of_their_mean_size": 8.7}, "CCSD(T) on a cluster against r²SCAN+rVV10": {"on_each_member's_sign": {"agree": 2, "disagree": 0}, "on_each_pair's_order": {"agree": 1, "disagree": 0}, "mean_difference": 0.12, "mean_absolute_difference_as_percent_of_the_mean_size": 8.5, "mean_absolute_difference_in_changes_between_members_as_percent_of_their_mean_size": 4.3}, "RPBE against r²SCAN+rVV10": {"on_each_member's_sign": {"agree": 2, "disagree": 0}, "on_each_pair's_order": {"agree": 1, "disagree": 0}, "mean_difference": 0.075, "mean_absolute_difference_as_percent_of_the_mean_size": 5.3, "mean_absolute_difference_in_changes_between_members_as_percent_of_their_mean_size": 2.2}, "ωB97M-V on a cluster against r²SCAN+rVV10": {"on_each_member's_sign": {"agree": 2, "disagree": 0}, "on_each_pair's_order": {"agree": 1, "disagree": 0}, "mean_difference": 0.025, "mean_absolute_difference_as_percent_of_the_mean_size": 1.8, "mean_absolute_difference_in_changes_between_members_as_percent_of_their_mean_size": 10.9}}}, {"quantity": "the largest rise on the whole way from the reactants to the products, any desorption included, in eV", "methods_and_checks": ["Plane-wave PAW DFT on slabs in VASP 6.6.1, with no zero-point terms. A learned potential proposed the structures, r²SCAN+rVV10 converged them, and any other method is a single point on those. This sort of step missed our check against measurements. Against 4 measured apparent activation energies, of silanes with silica's OH and of water with Al–CH₃, with zero-point terms added, r²SCAN+rVV10 was off by 0.27 eV on average (31% of their mean size), and too low in 2. On the same structures the error was 0.26 eV (30%) in HSE06-D3(BJ), 0.28 eV (33%) in rev-vdW-DF2, 0.48 eV (56%) in RPBE. Of 5 differences over 0.3 eV between those cases, r²SCAN+rVV10 had the right sign in 3, and was off by 0.45 eV (55%) on average. One reference was measured in supercritical CO₂, and one is our slope through two measured rates. No barrier of a metal precursor, or on a nitride, was checked. As a rough test of energies, one molecule's ligand exchanges in r²SCAN+rVV10 released this share of a whole cycle's measured heat, which includes the film's condensation: 72% for Al₂O₃. These checks, and any counts of repeated searches, are from calculations in our DFT code, another code. On our DFT code's structures for 81 cases, VASP's barriers and energies differed from that code's by a mean 0.016 eV in r²SCAN+rVV10 (1.4% of their mean size), by 0.009 eV or less in HSE06-D3(BJ) and RPBE (under 1%), and by 0.031 eV in rev-vdW-DF2 (3%). In the 38 quickest of 64 cases that were repeated whole, r²SCAN+rVV10's values differed by a median 0.013 eV (1%). But three of those searches ended with another path or site, and had values up to fourfold, or 1.5 eV, apart. RPBE has no dispersion term, so can put a state that dispersion binds, as it does a large adsorbed molecule, far too high. The methods' agreement is therefore also counted without it. A value “on a cluster” is a hybrid's on the slab, corrected to the named method on a cluster that is cut from it, and so isn't independent of that hybrid's."], "members": [{"member": "α-cristobalite SiO₂(101) with 4.9 single silanols per nm²", "note": "Its own record lists a doubt.", "r²SCAN+rVV10": 1.64, "CCSD(T) on a cluster": 1.75, "HSE06-D3(BJ)": 1.58, "rev-vdW-DF2": 1.63, "RPBE": 1.71, "ωB97M-V on a cluster": 1.64}, {"member": "β-Si₃N₄(0001) with 6.0 NH₂ and 6.0 NH per nm²", "r²SCAN+rVV10": 1.18, "CCSD(T) on a cluster": 1.31, "HSE06-D3(BJ)": 1.14, "rev-vdW-DF2": 1.13, "RPBE": 1.4, "ωB97M-V on a cluster": 1.23}], "agreement": {"margin": 0.03, "all methods but CCSD(T) on a cluster and RPBE and ωB97M-V on a cluster": {"on_each_member's_sign": {"agree": 2, "disagree": 0}, "on_each_pair's_order": {"agree": 1, "disagree": 0}}, "all methods": {"on_each_member's_sign": {"agree": 2, "disagree": 0}, "on_each_pair's_order": {"agree": 1, "disagree": 0}}, "HSE06-D3(BJ) against r²SCAN+rVV10": {"on_each_member's_sign": {"agree": 2, "disagree": 0}, "on_each_pair's_order": {"agree": 1, "disagree": 0}, "mean_difference": -0.05, "mean_absolute_difference_as_percent_of_the_mean_size": 3.5, "mean_absolute_difference_in_changes_between_members_as_percent_of_their_mean_size": 4.3}, "rev-vdW-DF2 against r²SCAN+rVV10": {"on_each_member's_sign": {"agree": 2, "disagree": 0}, "on_each_pair's_order": {"agree": 1, "disagree": 0}, "mean_difference": -0.03, "mean_absolute_difference_as_percent_of_the_mean_size": 2.1, "mean_absolute_difference_in_changes_between_members_as_percent_of_their_mean_size": 8.7}, "CCSD(T) on a cluster against r²SCAN+rVV10": {"on_each_member's_sign": {"agree": 2, "disagree": 0}, "on_each_pair's_order": {"agree": 1, "disagree": 0}, "mean_difference": 0.12, "mean_absolute_difference_as_percent_of_the_mean_size": 8.5, "mean_absolute_difference_in_changes_between_members_as_percent_of_their_mean_size": 4.3}, "RPBE against r²SCAN+rVV10": {"on_each_member's_sign": {"agree": 2, "disagree": 0}, "on_each_pair's_order": {"agree": 1, "disagree": 0}, "mean_difference": 0.145, "mean_absolute_difference_as_percent_of_the_mean_size": 10.3, "mean_absolute_difference_in_changes_between_members_as_percent_of_their_mean_size": 32.6}, "ωB97M-V on a cluster against r²SCAN+rVV10": {"on_each_member's_sign": {"agree": 2, "disagree": 0}, "on_each_pair's_order": {"agree": 1, "disagree": 0}, "mean_difference": 0.025, "mean_absolute_difference_as_percent_of_the_mean_size": 1.8, "mean_absolute_difference_in_changes_between_members_as_percent_of_their_mean_size": 10.9}}}, {"quantity": "the saddle's energy from the gas, in eV", "methods_and_checks": ["Plane-wave PAW DFT on slabs in VASP 6.6.1, with no zero-point terms. A learned potential proposed the structures, r²SCAN+rVV10 converged them, and any other method is a single point on those. This sort of step missed our check against measurements. Against 4 measured apparent activation energies, of silanes with silica's OH and of water with Al–CH₃, with zero-point terms added, r²SCAN+rVV10 was off by 0.27 eV on average (31% of their mean size), and too low in 2. On the same structures the error was 0.26 eV (30%) in HSE06-D3(BJ), 0.28 eV (33%) in rev-vdW-DF2, 0.48 eV (56%) in RPBE. Of 5 differences over 0.3 eV between those cases, r²SCAN+rVV10 had the right sign in 3, and was off by 0.45 eV (55%) on average. One reference was measured in supercritical CO₂, and one is our slope through two measured rates. No barrier of a metal precursor, or on a nitride, was checked. As a rough test of energies, one molecule's ligand exchanges in r²SCAN+rVV10 released this share of a whole cycle's measured heat, which includes the film's condensation: 72% for Al₂O₃. These checks, and any counts of repeated searches, are from calculations in our DFT code, another code. On our DFT code's structures for 81 cases, VASP's barriers and energies differed from that code's by a mean 0.016 eV in r²SCAN+rVV10 (1.4% of their mean size), by 0.009 eV or less in HSE06-D3(BJ) and RPBE (under 1%), and by 0.031 eV in rev-vdW-DF2 (3%). In the 38 quickest of 64 cases that were repeated whole, r²SCAN+rVV10's values differed by a median 0.013 eV (1%). But three of those searches ended with another path or site, and had values up to fourfold, or 1.5 eV, apart. RPBE has no dispersion term, so can put a state that dispersion binds, as it does a large adsorbed molecule, far too high. The methods' agreement is therefore also counted without it. A value “on a cluster” is a hybrid's on the slab, corrected to the named method on a cluster that is cut from it, and so isn't independent of that hybrid's."], "members": [{"member": "α-cristobalite SiO₂(101) with 4.9 single silanols per nm²", "note": "Its own record lists a doubt.", "r²SCAN+rVV10": 0.85, "CCSD(T) on a cluster": 1.0, "HSE06-D3(BJ)": 0.82, "rev-vdW-DF2": 0.87, "RPBE": 1.3, "ωB97M-V on a cluster": 0.89}, {"member": "β-Si₃N₄(0001) with 6.0 NH₂ and 6.0 NH per nm²", "r²SCAN+rVV10": 0.82, "CCSD(T) on a cluster": 0.98, "HSE06-D3(BJ)": 0.8, "rev-vdW-DF2": 0.83, "RPBE": 1.4, "ωB97M-V on a cluster": 0.87}], "agreement": {"margin": 0.03, "all methods but CCSD(T) on a cluster and RPBE and ωB97M-V on a cluster": {"on_each_member's_sign": {"agree": 2, "disagree": 0}, "on_each_pair's_order": {"agree": 0, "disagree": 0, "too_close_to_tell": 1}}, "all methods": {"on_each_member's_sign": {"agree": 2, "disagree": 0}, "on_each_pair's_order": {"agree": 0, "disagree": 1}}, "HSE06-D3(BJ) against r²SCAN+rVV10": {"on_each_member's_sign": {"agree": 2, "disagree": 0}, "on_each_pair's_order": {"agree": 0, "disagree": 0, "too_close_to_tell": 1}, "mean_difference": -0.025, "mean_absolute_difference_as_percent_of_the_mean_size": 3.0, "mean_absolute_difference_in_changes_between_members_as_percent_of_their_mean_size": 33.3}, "rev-vdW-DF2 against r²SCAN+rVV10": {"on_each_member's_sign": {"agree": 2, "disagree": 0}, "on_each_pair's_order": {"agree": 0, "disagree": 0, "too_close_to_tell": 1}, "mean_difference": 0.015, "mean_absolute_difference_as_percent_of_the_mean_size": 1.8, "mean_absolute_difference_in_changes_between_members_as_percent_of_their_mean_size": 33.3}, "CCSD(T) on a cluster against r²SCAN+rVV10": {"on_each_member's_sign": {"agree": 2, "disagree": 0}, "on_each_pair's_order": {"agree": 0, "disagree": 0, "too_close_to_tell": 1}, "mean_difference": 0.155, "mean_absolute_difference_as_percent_of_the_mean_size": 18.6, "mean_absolute_difference_in_changes_between_members_as_percent_of_their_mean_size": 33.3}, "RPBE against r²SCAN+rVV10": {"on_each_member's_sign": {"agree": 2, "disagree": 0}, "on_each_pair's_order": {"agree": 0, "disagree": 0, "too_close_to_tell": 1}, "mean_difference": 0.515, "mean_absolute_difference_as_percent_of_the_mean_size": 61.7, "mean_absolute_difference_in_changes_between_members_as_percent_of_their_mean_size": 433.3}, "ωB97M-V on a cluster against r²SCAN+rVV10": {"on_each_member's_sign": {"agree": 2, "disagree": 0}, "on_each_pair's_order": {"agree": 0, "disagree": 0, "too_close_to_tell": 1}, "mean_difference": 0.045, "mean_absolute_difference_as_percent_of_the_mean_size": 5.4, "mean_absolute_difference_in_changes_between_members_as_percent_of_their_mean_size": 33.3}}}, {"quantity": "the adsorption energy, in eV", "methods_and_checks": ["Plane-wave PAW DFT on slabs in VASP 6.6.1, with no zero-point terms. A learned potential proposed the structures, r²SCAN+rVV10 converged them, and any other method is a single point on those. This sort of step missed our check against measurements. Against 4 measured apparent activation energies, of silanes with silica's OH and of water with Al–CH₃, with zero-point terms added, r²SCAN+rVV10 was off by 0.27 eV on average (31% of their mean size), and too low in 2. On the same structures the error was 0.26 eV (30%) in HSE06-D3(BJ), 0.28 eV (33%) in rev-vdW-DF2, 0.48 eV (56%) in RPBE. Of 5 differences over 0.3 eV between those cases, r²SCAN+rVV10 had the right sign in 3, and was off by 0.45 eV (55%) on average. One reference was measured in supercritical CO₂, and one is our slope through two measured rates. No barrier of a metal precursor, or on a nitride, was checked. As a rough test of energies, one molecule's ligand exchanges in r²SCAN+rVV10 released this share of a whole cycle's measured heat, which includes the film's condensation: 72% for Al₂O₃. These checks, and any counts of repeated searches, are from calculations in our DFT code, another code. On our DFT code's structures for 81 cases, VASP's barriers and energies differed from that code's by a mean 0.016 eV in r²SCAN+rVV10 (1.4% of their mean size), by 0.009 eV or less in HSE06-D3(BJ) and RPBE (under 1%), and by 0.031 eV in rev-vdW-DF2 (3%). In the 38 quickest of 64 cases that were repeated whole, r²SCAN+rVV10's values differed by a median 0.013 eV (1%). But three of those searches ended with another path or site, and had values up to fourfold, or 1.5 eV, apart. RPBE has no dispersion term, so can put a state that dispersion binds, as it does a large adsorbed molecule, far too high. The methods' agreement is therefore also counted without it. A value “on a cluster” is a hybrid's on the slab, corrected to the named method on a cluster that is cut from it, and so isn't independent of that hybrid's."], "members": [{"member": "α-cristobalite SiO₂(101) with 4.9 single silanols per nm²", "note": "Its own record lists a doubt.", "r²SCAN+rVV10": -0.79, "CCSD(T) on a cluster": -0.75, "HSE06-D3(BJ)": -0.76, "rev-vdW-DF2": -0.77, "RPBE": -0.41, "ωB97M-V on a cluster": -0.75}, {"member": "β-Si₃N₄(0001) with 6.0 NH₂ and 6.0 NH per nm²", "r²SCAN+rVV10": -0.36, "CCSD(T) on a cluster": -0.33, "HSE06-D3(BJ)": -0.34, "rev-vdW-DF2": -0.3, "RPBE": 0.14, "ωB97M-V on a cluster": -0.36}], "agreement": {"margin": 0.03, "all methods but CCSD(T) on a cluster and RPBE and ωB97M-V on a cluster": {"on_each_member's_sign": {"agree": 2, "disagree": 0}, "on_each_pair's_order": {"agree": 1, "disagree": 0}}, "all methods": {"on_each_member's_sign": {"agree": 1, "disagree": 1}, "on_each_pair's_order": {"agree": 1, "disagree": 0}}, "HSE06-D3(BJ) against r²SCAN+rVV10": {"on_each_member's_sign": {"agree": 2, "disagree": 0}, "on_each_pair's_order": {"agree": 1, "disagree": 0}, "mean_difference": 0.025, "mean_absolute_difference_as_percent_of_the_mean_size": 4.3, "mean_absolute_difference_in_changes_between_members_as_percent_of_their_mean_size": 2.3}, "rev-vdW-DF2 against r²SCAN+rVV10": {"on_each_member's_sign": {"agree": 2, "disagree": 0}, "on_each_pair's_order": {"agree": 1, "disagree": 0}, "mean_difference": 0.04, "mean_absolute_difference_as_percent_of_the_mean_size": 7.0, "mean_absolute_difference_in_changes_between_members_as_percent_of_their_mean_size": 9.3}, "CCSD(T) on a cluster against r²SCAN+rVV10": {"on_each_member's_sign": {"agree": 2, "disagree": 0}, "on_each_pair's_order": {"agree": 1, "disagree": 0}, "mean_difference": 0.035, "mean_absolute_difference_as_percent_of_the_mean_size": 6.1, "mean_absolute_difference_in_changes_between_members_as_percent_of_their_mean_size": 2.3}, "RPBE against r²SCAN+rVV10": {"on_each_member's_sign": {"agree": 1, "disagree": 1}, "on_each_pair's_order": {"agree": 1, "disagree": 0}, "mean_difference": 0.44, "mean_absolute_difference_as_percent_of_the_mean_size": 76.5, "mean_absolute_difference_in_changes_between_members_as_percent_of_their_mean_size": 27.9}, "ωB97M-V on a cluster against r²SCAN+rVV10": {"on_each_member's_sign": {"agree": 2, "disagree": 0}, "on_each_pair's_order": {"agree": 1, "disagree": 0}, "mean_difference": 0.02, "mean_absolute_difference_as_percent_of_the_mean_size": 3.5, "mean_absolute_difference_in_changes_between_members_as_percent_of_their_mean_size": 9.3}}}, {"quantity": "the reaction energy, in eV", "methods_and_checks": ["Plane-wave PAW DFT on slabs in VASP 6.6.1, with no zero-point terms. A learned potential proposed the structures, r²SCAN+rVV10 converged them, and any other method is a single point on those. This sort of step missed our check against measurements. Against 4 measured apparent activation energies, of silanes with silica's OH and of water with Al–CH₃, with zero-point terms added, r²SCAN+rVV10 was off by 0.27 eV on average (31% of their mean size), and too low in 2. On the same structures the error was 0.26 eV (30%) in HSE06-D3(BJ), 0.28 eV (33%) in rev-vdW-DF2, 0.48 eV (56%) in RPBE. Of 5 differences over 0.3 eV between those cases, r²SCAN+rVV10 had the right sign in 3, and was off by 0.45 eV (55%) on average. One reference was measured in supercritical CO₂, and one is our slope through two measured rates. No barrier of a metal precursor, or on a nitride, was checked. As a rough test of energies, one molecule's ligand exchanges in r²SCAN+rVV10 released this share of a whole cycle's measured heat, which includes the film's condensation: 72% for Al₂O₃. These checks, and any counts of repeated searches, are from calculations in our DFT code, another code. On our DFT code's structures for 81 cases, VASP's barriers and energies differed from that code's by a mean 0.016 eV in r²SCAN+rVV10 (1.4% of their mean size), by 0.009 eV or less in HSE06-D3(BJ) and RPBE (under 1%), and by 0.031 eV in rev-vdW-DF2 (3%). In the 38 quickest of 64 cases that were repeated whole, r²SCAN+rVV10's values differed by a median 0.013 eV (1%). But three of those searches ended with another path or site, and had values up to fourfold, or 1.5 eV, apart. RPBE has no dispersion term, so can put a state that dispersion binds, as it does a large adsorbed molecule, far too high. The methods' agreement is therefore also counted without it. A value “on a cluster” is a hybrid's on the slab, corrected to the named method on a cluster that is cut from it, and so isn't independent of that hybrid's."], "members": [{"member": "α-cristobalite SiO₂(101) with 4.9 single silanols per nm²", "note": "Its own record lists a doubt.", "r²SCAN+rVV10": -1.01, "HSE06-D3(BJ)": -0.85, "rev-vdW-DF2": -0.92, "RPBE": -0.88}, {"member": "β-Si₃N₄(0001) with 6.0 NH₂ and 6.0 NH per nm²", "r²SCAN+rVV10": -0.57, "CCSD(T) on a cluster": -0.59, "HSE06-D3(BJ)": -0.42, "rev-vdW-DF2": -0.48, "RPBE": -0.37, "ωB97M-V on a cluster": -0.61}], "agreement": {"margin": 0.03, "all methods but RPBE and CCSD(T) on a cluster and ωB97M-V on a cluster": {"on_each_member's_sign": {"agree": 2, "disagree": 0}, "on_each_pair's_order": {"agree": 1, "disagree": 0}}, "all methods": {"on_each_member's_sign": {"agree": 2, "disagree": 0}, "on_each_pair's_order": {"agree": 1, "disagree": 0}}, "HSE06-D3(BJ) against r²SCAN+rVV10": {"on_each_member's_sign": {"agree": 2, "disagree": 0}, "on_each_pair's_order": {"agree": 1, "disagree": 0}, "mean_difference": 0.155, "mean_absolute_difference_as_percent_of_the_mean_size": 19.6, "mean_absolute_difference_in_changes_between_members_as_percent_of_their_mean_size": 2.3}, "rev-vdW-DF2 against r²SCAN+rVV10": {"on_each_member's_sign": {"agree": 2, "disagree": 0}, "on_each_pair's_order": {"agree": 1, "disagree": 0}, "mean_difference": 0.09, "mean_absolute_difference_as_percent_of_the_mean_size": 11.4, "mean_absolute_difference_in_changes_between_members_as_percent_of_their_mean_size": 0.0}, "RPBE against r²SCAN+rVV10": {"on_each_member's_sign": {"agree": 2, "disagree": 0}, "on_each_pair's_order": {"agree": 1, "disagree": 0}, "mean_difference": 0.165, "mean_absolute_difference_as_percent_of_the_mean_size": 20.9, "mean_absolute_difference_in_changes_between_members_as_percent_of_their_mean_size": 15.9}}}]}